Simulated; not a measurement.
{"formula": "Cu2CrTe4", "space_group": "I-42m", "property": "magnetic moments under pressure", "method": {"name": "r²SCAN+rVV10, from cells of slightly less and more volume with the shape and atoms relaxed, at 0 K", "program": "dft", "known_error": "In our tests of r²SCAN on three strongly magnetic metals, the net moment's fall with pressure was within 12% of the measured one in two of them, but three times too small in YFe₂, and in 29 crystals whose d ln m/d ln V was 1 or more, another meta-GGA found no magnetic order in half, and typically differed by a factor of two in the rest."}, "notes": ["Its molecules, chains or layers are only weakly bound to one another, so the modulus, and any slope per GPa, is rough.", "The values leave out spin–orbit coupling.", "The remaining notes are on the crystal's structure and ground state.", "r²SCAN+rVV10 can give a metal moments that are too large, or that the real one lacks, and can choose the wrong order."], "caution": "The crystal's structure or ground state is in some doubt; see the notes after the results.", "structure": {"cell": {"a": 5.635, "c": 11.615}, "sites": [["Cu", "4c", 0, 0.5, 0], ["Cr", "2a", 0, 0, 0], ["Te", "8i", 0.2507, 0.2507, 0.1353]], "relaxed_in": "r²SCAN+rVV10", "starting_structure": "a guess, made by putting other elements into a structure that a learned potential had relaxed, and scaling its cell"}, "values": {"log_moment_slope_with_log_volume": 0.08, "hydrostatic_bulk_modulus_GPa": 26.4}, "ground_state": {"method": "r²SCAN+rVV10", "program": "dft", "energy_above_hull_meV_per_atom": 193, "magnetic_order": "antiferromagnetic"}, "notes_on_the_results": {"notes": ["With 2% less and more volume (steps of 0.02 in ln V), and the shape and atoms relaxed, in the same magnetic order, the pressure changes by +0.57 and −0.49 GPa, which is a bulk modulus of 26.4 GPa. Each 1% of volume changes a by 0.28% and c by 0.44%.", "The integral of the spin density's size, which is 0.57 μB per atom, changes by −0.18% when squeezed and by +0.15% when stretched, so d ln m/d ln V is 0.08.", "The remaining notes are on the crystal's structure and ground state.", "In its magnetic order, a distortion strains the crystal by up to 1.6% and shifts atoms by up to 0.02 Å, which is averaged out in the structure that is given."]}, "run_times": {"this_property": ["r²SCAN+rVV10 relaxation in a fixed cell, 9 runs (14 atoms, 240 k-points, spin-polarised): from 84 s (2 steps) to 2.3 min (5 steps) on 16 vCPUs (AMD EPYC), summing to 17 min."]}}